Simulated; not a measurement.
{"formula": "SrMn3(P2O7)2", "space_group": "P2_1/c", "property": "band gap", "method": {"name": "HSE06, without phonons or spin–orbit coupling", "program": "dft", "known_error": "We have no test on such salts of divalent manganese, and in our tests on ten ionic halides without moments, to which it gave 4 to 6 eV, HSE06 was 1.1 to 2.6 eV narrower than the measured band gap."}, "notes": ["The least direct gap is taken within one spin.", "Excitations within a partly filled d shell can absorb light far below this gap.", "Coordinates of k are in the reciprocal axes of the conventional cell.", "The remaining notes are on the crystal's structure and ground state.", "r²SCAN+U can choose the wrong magnetic order, or give one to a crystal that really has none."], "caution": "The crystal's structure or ground state is in some doubt; see the notes after the results.", "values": {"band_gap_eV": 5.22, "gap_type": "between opposite spins", "valence_top_at": "zone-boundary point k = (0.5, 0, 0)", "conduction_bottom_at": "Γ", "least_direct_gap_eV": 5.38, "least_direct_gap_at": "Γ", "sizes_of_the_largest_moments_within_atomic_spheres_μB": {"Mn": 4.29}}, "structure": {"cell": {"a": 7.69, "b": 7.819, "c": 9.662, "beta": 111.68}, "sites": [["Sr", "2a", 0, 0, 0], ["Mn", "2b", 0.5, 0, 0], ["Mn", "4e", 0.3078, 0.1201, 0.4668], ["P", "4e", 0.106, 0.061, 0.7044], ["P", "4e", 0.3803, 0.7044, 0.1925], ["O", "4e", 0.0889, 0.5212, 0.8], ["O", "4e", 0.1213, 0.1833, 0.5884], ["O", "4e", 0.1819, 0.6227, 0.1776], ["O", "4e", 0.2298, 0.117, 0.864], ["O", "4e", 0.3309, 0.8735, 0.1113], ["O", "4e", 0.4666, 0.5815, 0.1132], ["O", "4e", 0.4907, 0.7143, 0.359]], "relaxed_in": "r²SCAN+U (U = 1.7 eV on Mn)", "starting_structure": "a measured one from the Crystallography Open Database"}, "ground_state": {"method": "r²SCAN+U", "program": "dft", "energy_above_hull_meV_per_atom": 0, "band_gap_eV": 4.14, "magnetic_order": "ferrimagnetic", "kind_of_order_is_decided_in_this_method": false}, "notes_on_the_results": {"notes": ["The valence top is in the minority spin, and the conduction bottom in the other.", "The remaining notes are on the crystal's structure and ground state.", "The magnetic order is undecided, since the lowest states are too close to rank with confidence.", "The gap depends on the order: in r²SCAN+U and on the same k-points, another state, with opposed spins and no net moment, has a gap that is 0.10 eV wider."]}, "run_times": {"this_property": ["HSE06 single point with band energies (44 atoms, 12 k-points, bands at 6 k-points, spin-polarised): 1.9 min on 16 vCPUs (AMD EPYC)."]}}